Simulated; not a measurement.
{"step": "CH3OH* → CH2OH* + H*", "face": "C49-TiSi₂(021)", "about": "Part of a network of reactions for the thermal atomic layer deposition of TiSi2 on itself. The slab was cut from the crystal at rev-vdW-DF2's lattice (a = 3.537, b = 13.585, c = 3.572 Å), and is 8.6 Å thick, with its lowest 56% of atoms held and Si outermost. In rev-vdW-DF2 it had the lowest surface energy, by only 0.1%, of 34 endings of 9 low-index faces that aren't polar, each in its smallest cell, at chemical potentials midway between those of the film's equilibria with its two neighbouring solids. In rev-vdW-DF2's tests of this slab with Cl, CO and an adatom, a finer k-mesh than the energies' moved an energy of adsorption by up to 0.010 eV (0.7%), a wider cell (where the site was the same) by 0.01 eV (0.8%), and more held layers by 0.04 eV (3.3%), where the percentages are of those energies' mean size. By rev-vdW-DF2's static energies this ending would take up more Si even at the film's Si-poor limit, so a lone fragment here binds to a face that would probably be partly covered. The solid TiSi2 of a cycle's reactions is the usual form, against which this one's static energy is -0.015 eV an atom in rev-vdW-DF2. The film is taken to be this form of the crystal, though it may grow in another, or be amorphous.", "method": "Plane-wave PAW DFT in our DFT code. rev-vdW-DF2 made the structures and vibrations, from starts that learned potentials proposed, and r²SCAN+rVV10, optB88-vdW and RPBE are single points on those structures. optB88-vdW is close kin to rev-vdW-DF2, so their agreement shows little, and RPBE has no dispersion, so it binds large fragments too weakly. A star marks what is adsorbed. Each fragment is alone in its cell on a clean face, where a film that grows is crowded and rough. Energies are electronic, with no zero-point energy unless they say so. The slab is Ti30Si60, with its lowest 50 atoms held, in a cell of 1.36 nm² by 25 Å, with a dipole correction. Its k-mesh is 2×2 shifted for structures and 3×3 for energies, which are extrapolated from a Gaussian smearing of 0.2 eV. Each energy had a search for lower electronic states. rev-vdW-DF2's also tested for a magnet, and the other methods have spin only where it found one. Wavenumbers are with the slab held still, so by the reduced mass the stretch of a bond to one of its atoms is too low, by up to about half where that atom is much the lighter. Reactants and products are each at their lowest found, and apart, from runs that aren't among those timed here. Free molecules and solids were relaxed in rev-vdW-DF2 too, in cells and meshes of their own, and each method has one cutoff for them and the slab. Atoms count as bonded within 1.22 times the sum of their covalent radii plus 0.1 Å, and hollows of different stacking aren't told apart.", "search": "The learned potential PET-MAD began 18 scans and 40 guesses with the bonds half made, and refined the lowest, which it also tried at 24 other places. Another learned potential climbed from 32 copies of the lowest tops. DFT tried 4 of the lowest paths, and a lower one may exist. Moves between sites and conformers are taken to be faster than the step. One calculator jumped between all these structures, which is the likely cause of any warning on its trajectory's energy.", "known_errors": ["Against 15 barriers of small molecules on Ru, Rh, Ir and NiAl, derived from measurements (three are those of functionals that match molecular beams, one of them RPBE), the mean absolute error was 0.41 eV (46% of the mean size) in rev-vdW-DF2, 0.50 (55%) in r²SCAN+rVV10, 0.35 (39%) in optB88-vdW and 0.16 (18%) in RPBE. On average rev-vdW-DF2 put the 7 from the gas 0.56 eV (77%) too low, the 5 splittings on the surface 0.29 eV (31%) too low and the 3 recombinations 0.28 eV (22%) too high. In rev-vdW-DF2, 29 differences between them of over 0.2 eV (0.87 on average) were 58% off, and 86% had the right sign. So rev-vdW-DF2 missed our pass mark (0.2 eV and 25%, with differences under 50% off and 85% right in sign). RPBE met it. Trends between faces are barely tested. No measured case had a halogen, a precursor or a large ligand, or was on Mo or a silicide.", "A random 162 steps were searched again on PET-MAD alone, about three times as hard and from another seed. In rev-vdW-DF2 its top was over 0.1 eV lower (about 14% of a typical barrier) in 24, and that much higher in 11. Only 10 of the lower ones were converged saddles that lead to the products, and those were at most 0.5 eV lower.", "As a test of the program alone, VASP made r²SCAN+rVV10 single points on the same structures for 1099 steps of smaller fragments without spin. Its barriers differed from our DFT code's by a mean 0.004 eV (0.6% of their mean size), and by at most 0.03."], "outcome": "The top is a saddle that was converged on DFT's forces, with a negative curvature along its mode. DFT relaxations from its two sides gave the structures before and after it. Those could stop at 0.05 eV/Å, so either may be a shelf and no true minimum.", "top_above_the_reactants_eV": {"rev-vdW-DF2": 1.24, "r²SCAN+rVV10": 1.26, "optB88-vdW": 1.33, "RPBE": 1.64, "range": "0.40 eV, 29% of their mean size (0.09 eV without RPBE)"}, "top_above_the_free_molecule_eV": {"rev-vdW-DF2": 0.74, "r²SCAN+rVV10": 0.69, "optB88-vdW": 0.82, "RPBE": 1.58, "range": "0.89 eV, 93% of their mean size (0.13 eV without RPBE)", "signs": "agree"}, "reaction_energy_eV": {"rev-vdW-DF2": -0.61, "r²SCAN+rVV10": -0.76, "optB88-vdW": -0.57, "RPBE": -0.25, "range": "0.51 eV, 93% of their mean size (0.19 eV without RPBE)", "signs": "agree"}, "rates": {"about": "By transition-state theory, at kT/h over the highest in free energy of the top and the two sides, with no tunnelling, diffusion or count of equivalent paths. Where two fragments meet, a constant is per site, and is to be multiplied by both coverages. The adsorbate's atoms vibrate harmonically on a rigid slab, with imaginary modes and those under 50 cm⁻¹ raised to that, which understates the entropy of what is loosely bound.", "°C": [200, 300, 400], "forward": {"rev-vdW-DF2_zero_point_change_to_the_top_eV": -0.18, "rev-vdW-DF2_prefactor_over_the_top_at_300_°C_per_s": "1.7e+11", "log10_rate_constant_per_s": {"rev-vdW-DF2": [-0.1, 1.9, 3.3], "r²SCAN+rVV10": [-0.3, 1.7, 3.2], "optB88-vdW": [-1.1, 1.1, 2.6], "RPBE": [-4.4, -1.6, 0.3], "range": [4.3, 3.5, 3.0], "range_without_RPBE": [1.0, 0.8, 0.7]}}, "backward": {"rev-vdW-DF2_zero_point_change_to_the_top_eV": -0.07, "rev-vdW-DF2_prefactor_over_the_top_at_300_°C_per_s": "6.6e+12", "log10_rate_constant_per_s": {"rev-vdW-DF2": [-6.2, -2.8, -0.5], "r²SCAN+rVV10": [-8.0, -4.3, -1.7], "optB88-vdW": [-6.8, -3.3, -0.9], "RPBE": [-6.6, -3.2, -0.8], "range": [1.8, 1.5, 1.2], "range_without_RPBE": [1.8, 1.5, 1.2]}}, "from_the_gas": {"about": "Of an ideal gas that is trapped at every collision, and then either leaves or takes this step, on 15 sites a nm².", "collisions_per_site_and_s_at_10_Pa": [14000.0, 13000.0, 12000.0], "log10_chance_per_collision": {"rev-vdW-DF2": [-11.2, -10.0, -9.1], "r²SCAN+rVV10": [-10.7, -9.6, -8.7], "optB88-vdW": [-12.1, -10.7, -9.7], "RPBE": [-20.2, -17.4, -15.4], "range": [9.5, 7.8, 6.7], "range_without_RPBE": [1.4, 1.1, 1.0]}}}, "in_rev-vdW-DF2": {"apart": {"CH3OH*": "O to 1 Si", "CH2OH*": "C to 1 Si; O to 1 Ti", "H*": "H to 1 Si"}, "along_the_path": {"before": {"eV_against_the_top_on_the_structures_mesh": -1.05, "parting_C1–H4_Å": 1.1, "bonded": "O to 1 Si"}, "top": {"eV_against_the_top_on_the_structures_mesh": 0.0, "parting_C1–H4_Å": 1.63, "bonded": "C to 1 Ti; H to 1 Si and 1 Ti; O to 1 Si"}, "after": {"eV_against_the_top_on_the_structures_mesh": -0.45, "parting_C1–H4_Å": 2.61, "bonded": "C to 1 Ti; H to 1 Si and 1 Ti; O to 1 Si"}}, "at_the_top": {"bonds_to_the_slab_Å": {"C1–Ti(s)": [2.39], "H4–Si(s)": [1.78], "H4–Ti(s)": [1.86], "O5–Si(s)": [1.89]}, "own_bonds_Å": {"C1–H2": 1.1, "C1–H3": 1.1, "C1–O5": 1.51, "O5–H6": 1.0}, "bader_charge_e": -0.76, "bader_charges_e": {"C1": 0.04, "H2": 0.04, "H3": 0.06, "H4": -0.26, "O5": -1.19, "H6": 0.56}, "work_function_eV": {"clean": 4.95, "with_it": 4.55}, "d_band_centre_of_the_bonded_atoms_when_clean_eV": 1.01, "largest_move_of_a_slab_atom_Å": 0.36, "wavenumbers_cm-1": "860i 135 155 245 326 366 599 734 742 792 1056 1165 1260 1363 1466 2951 3013 3160", "structure_Å": "C1 0.00 0.00 1.25; H2 -0.02 0.57 2.19; H3 0.79 -0.76 1.34; H4 -0.06 1.48 0.56; O5 -1.28 -0.80 1.24; H6 -2.06 -0.18 1.29; Ti(s) 0.54 0.63 -0.99; Si(s) 0.38 3.11 0.01; Si(s) -1.32 -1.47 -0.52"}}, "notes": ["No barrier was sought between the gas and its adsorbed state."], "run_times": ["a search for a fragment's poses with the learned potential PET-MAD (96 atoms): 335 s on 16 vCPUs (Intel Xeon).", "a search for a step's saddles with the learned potential PET-MAD (96 atoms): 1,978 s on 16 vCPUs (Intel Xeon).", "rev-vdW-DF2 search for a saddle and its ends in our DFT code, with the learned potential PET-MAD choosing the steps, 2 runs (96 atoms): 575 to 1,188 s each on 16 vCPUs (AMD EPYC, Intel Xeon).", "rev-vdW-DF2 relaxation of a slab in our DFT code (90 atoms): 52 s on 16 vCPUs (Intel Xeon).", "rev-vdW-DF2 single point on a slab in our DFT code, with a search for lower electronic states, 3 runs (90 to 96 atoms): 31 to 283 s each on 16 vCPUs (AMD EPYC, Intel Xeon).", "r²SCAN+rVV10 single point on a slab in our DFT code, with a search for lower electronic states, 2 runs (90 to 96 atoms): 119 to 557 s each on 16 vCPUs (AMD EPYC, Intel Xeon).", "optB88-vdW single point on a slab in our DFT code, with a search for lower electronic states, 2 runs (90 to 96 atoms): 33 to 110 s each on 16 vCPUs (AMD EPYC, Intel Xeon).", "RPBE single point on a slab in our DFT code, with a search for lower electronic states, 2 runs (90 to 96 atoms): 44 s each on 16 vCPUs (AMD EPYC).", "searches for saddles and their ends with a learned potential, and not DFT (96 atoms): 23 s on one shared H100.", "rev-vdW-DF2 force constants of an adsorbate by finite differences in our DFT code (96 atoms): 724 s on 16 vCPUs (Intel Xeon)."]}